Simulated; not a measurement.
{"property": "hyperfine couplings of a paramagnetic defect, as ESR and ENDOR would see them", "host": "α-Al₂O₃", "formula": "Al2O3", "defect": "Mg on a site of Al", "symbol": "Mg_Al", "charge": 1, "spin_S": "1", "method": "Every coupling is calculated by DFT, and not measured, in the plane-wave PAW program VASP 6.6.1 (a patched build), with the tensors as in Szász, Hornos, Marsman and Gali (Phys. Rev. B 88, 075202). Each is under its method's name: the screened hybrid HSE06; DD-PBE0, an unscreened hybrid with a share of 1/ε∞ = 0.322 of exact exchange (with ε∞ from r²SCAN in our DFT code); the meta-GGA r²SCAN; or the GGA PBEsol. With less exact exchange a trapped carrier tends to spread further. The cell has 190 sites, on r²SCAN's lattice from our DFT code, with the Γ point alone, a cutoff of 405 eV and the PAW files Al_GW, Mg_pv and O. The starting structure and the spin came from an earlier search over sites, shapes and spins, in r²SCAN and HSE06 in our DFT code. HSE06 relaxed it at that spin, aiming at forces under 0.05 eV/Å. Each method was then made self-consistent at that one structure and spin, from HSE06's orbitals. The contact term includes VASP's perturbative term for the core's polarisation at O, which VASP finds with a GGA's potential in every method. It leaves out the frozen core's polarisation at Al and Mg. No zero-field splitting is given, since this method can't give one for spins on heavier atoms or on separate anions. The calculation is scalar-relativistic, with no spin–orbit coupling, and so has no g shift and no orbital term. It has no vibrations either. Nuclear spins, moments and abundances are from EasySpin's table, after Stone (IAEA INDC(NDS)-0658 and 0650).", "lab_check": "For nuclei other than transition-metal guests' own, the method passed its check against 73 measured couplings of 45 centres: HSE06's median error in a coupling's size was 7%, with 65 within 30%. DD-PBE0's was 7%, r²SCAN's 10% and PBEsol's 19%. HSE06's median error in 16 measured quadrupole couplings' sizes was 8%, and 58 of 71 centres had the point group of their source's model. Signs weren't checked, and many of the measured values were read from abstracts or from others' tables. Another 8 measured centres have no finished calculation.", "known_error": "In tests in HSE06 on a few centres, the largest coupling of the atom with the most spin changed by up to 7% in a cell twice as large (5 centres, in SiC, AlN, Si₃N₄ and HfO₂), by up to 3% with a higher cutoff and finer grids (9 centres), and by under 1% when relaxed further (10). In the first two of those tests, weaker couplings changed by up to 11% and 6%. All of those were at the Γ point. For five more centres in smaller cells of InGaZnO₄, In₂O₃ and ZnO, three of them at a mean-value point, the higher cutoff and finer grids changed none by over 4%. In narrower gaps the spin reaches further, and the errors are larger: for Se⁺ in Si, in PBEsol, 512 sites on a mesh changed the nearest Si's coupling by about 20%, and a weaker one by over a factor of two. Each PAW file was tested on a few small radicals or free ions, against all-electron X2C in PySCF in the same functional, with the coupling's operator by our own code. Each isotope below has VASP's error in a for the worst test with s-like spin, and for the worst with pure p or d spin, whose a comes from polarisation alone, where there was such a test. Those errors are percentages of the all-electron HSE06 value, and a positive one lies on the side away from zero. With p or d spin, much of r²SCAN's and PBEsol's difference from HSE06 in a is this error in the core's treatment, so b and the atoms' spins compare the functionals more fairly. The field gradients weren't tested in that way. Quadrupole couplings of B, Zn, Ga, Ge and In may be somewhat off. Searching 61 defects again, with three times the random moves, found a lower state at 7 of their 183 stable charges (4%).", "definitions": "Couplings are for H = S·A·I, with the state's whole spin S, and include the sign of the isotope's magnetic moment. The isotropic part a is the contact term. The axial part b is half of the dipolar principal value of largest size, so an axial tensor has a + 2b along its axis and a − b across it. At g = 2, 28.0 MHz splits a line by 1 mT. Vzz is the electric field gradient's principal value of largest size, and η is |Vxx − Vyy|/|Vzz|. In the methods other than HSE06, b and Vzz are from the principal values whose axes lie nearest to HSE06's. An atom's spin is the net spin, in electrons, of all the space that is nearer to it than to any other atom, so a vacancy's is shared among its neighbours. The parts by angular momentum are those within its PAW sphere, which misses much of a diffuse orbital and can take in some of a neighbour's. Places are in Å from the defect's middle. They and the axes are in the Cartesian frame of the primitive cell below. A small v is a vacancy.", "notes": ["The quadrupole coupling of Al may be somewhat too small, through its PAW file."], "structure_in_HSE06": {"in_words": "One Mg lies on a 6-fold site of Al, with 6 O at 1.94 to 2.36 Å.", "atoms_as_element_x_y_z_spin": ["Mg 0.00 0.00 0.00 0.01", "O 1.81 -0.02 0.70 0.02", "O -0.69 1.67 0.72 0.01", "O -1.04 -1.48 0.75 0.08", "O -1.40 0.08 -1.52 0.00", "O 0.83 -1.17 -1.52 0.02", "O 0.85 1.50 -1.61 0.73", "O -3.17 -2.69 0.50 0.66"]}, "spin_on_all_atoms_by_element": {"HSE06": {"Al": -0.04, "Mg": 0.01, "O": 2.04}, "DD-PBE0": {"Al": -0.04, "Mg": 0.01, "O": 2.04}, "r²SCAN": {"Al": -0.04, "Mg": 0.01, "O": 2.03}, "PBEsol": {"Al": -0.01, "Mg": 0.01, "O": 2.01}}, "isotopes": {"²⁵Mg": {"I": "5/2", "γ/2π_MHz/T": -2.608, "Q_barn": 0.199, "natural_abundance_percent": 10.0, "tests_on_radicals": {"with s-like spin": {"all_electron_a_in_HSE06_MHz": -177, "VASP's_error_percent": {"HSE06": 0, "r²SCAN": -6, "PBEsol": 0}}, "VASP's_error_in_b_in_HSE06_percent": 1}}, "¹⁷O": {"I": "5/2", "γ/2π_MHz/T": -5.774, "Q_barn": -0.0256, "natural_abundance_percent": 0.038, "tests_on_radicals": {"with s-like spin": {"all_electron_a_in_HSE06_MHz": -275, "VASP's_error_percent": {"HSE06": 3, "r²SCAN": 15, "PBEsol": 6}}, "with pure p spin": {"all_electron_a_in_HSE06_MHz": -58.8, "VASP's_error_percent": {"HSE06": 5, "r²SCAN": 69, "PBEsol": 19}}, "VASP's_error_in_b_in_HSE06_percent": 2}}, "²⁷Al": {"I": "5/2", "γ/2π_MHz/T": 11.103, "Q_barn": 0.1466, "natural_abundance_percent": 100.0, "tests_on_radicals": {"with s-like spin": {"all_electron_a_in_HSE06_MHz": 640, "VASP's_error_percent": {"HSE06": -1, "r²SCAN": -5, "PBEsol": 0}}, "with pure p spin": {"all_electron_a_in_HSE06_MHz": -118, "VASP's_error_percent": {"HSE06": 4, "r²SCAN": 11, "PBEsol": -4}}, "VASP's_error_in_b_in_HSE06_percent": 0}}}, "about_the_shells": "No symmetry was imposed on the runs. The approximate point group has those of the crystal's operations that keep the nearby atoms within 0.07 Å (0.2 Å in a flexible network, if its bonds match), and the main spins and their couplings within 15%, in HSE06 or on a mesh if one was run. Spins and tensors are averaged over it, since the supercell and its k-point often have less symmetry than the defect. Where they split like nuclei by more than that, the group found is too low. A shell is the nuclei of one element that lie about as far from the defect's middle and whose principal values match within about 5% of the largest, by symmetry or by chance. Its values are their mean, and its place, neighbours and axis are those of one of them. Only the defect's own atoms, those with the most spin and the most strongly coupled are given, and none that lies nearly as close to the defect's image in the next cell. The values are for one frozen structure, whose spin can be gathered on fewer atoms than ESR finds. A real centre that hops or tunnels between like distortions shows their average, and one on another of the host's sites may differ.", "approximate_point_group": "C1", "shells": [{"nucleus": "²⁵Mg", "count": 1, "role": "the defect's own", "place_Å": "0.00 0.00 0.00", "from_the_nearest_atom_with_the_most_spin_Å": 2.36, "neighbours": "6 O at 1.94 to 2.36 Å", "spin_on_each_atom": {"HSE06": 0.006, "DD-PBE0": 0.006, "r²SCAN": 0.005, "PBEsol": 0.006}, "spin_in_its_sphere_in_HSE06": {"s": -0.001, "p": 0.001, "d": 0.001}, "isotropic_a_MHz": {"HSE06": 1.01, "DD-PBE0": 0.97, "r²SCAN": 0.92, "PBEsol": 0.63}, "axial_b_MHz": {"HSE06": -0.3, "DD-PBE0": -0.31, "r²SCAN": -0.29, "PBEsol": -0.27}, "principal_values_in_HSE06_MHz": [1.33, 1.29, 0.4], "axis_of_b_in_HSE06": "0.42 0.68 -0.60", "quadrupole_coupling_eQVzz/h_MHz": {"HSE06": 11.5, "DD-PBE0": 11.7, "r²SCAN": 11.0, "PBEsol": 9.68}, "η_in_HSE06": 0.18}, {"nucleus": "¹⁷O", "count": 1, "role": "the one with the most spin in HSE06", "place_Å": "0.85 1.50 -1.62", "neighbours": "3 Al at 1.87 to 2.05 Å and 1 Mg at 2.36 Å", "spin_on_each_atom": {"HSE06": 0.728, "DD-PBE0": 0.782, "r²SCAN": 0.606, "PBEsol": 0.482}, "spin_in_its_sphere_in_HSE06": {"s": 0.012, "p": 0.598}, "isotropic_a_MHz": {"HSE06": -25.1, "DD-PBE0": -28.3, "r²SCAN": -40.0, "PBEsol": -12.1}, "core's_part_of_a_in_HSE06_MHz": 47.6, "axial_b_MHz": {"HSE06": -56.6, "DD-PBE0": -60.5, "r²SCAN": -47.7, "PBEsol": -36.8}, "principal_values_in_HSE06_MHz": [-138, 31.6, 31.5], "axis_of_b_in_HSE06": "0.15 -0.58 0.80", "quadrupole_coupling_eQVzz/h_MHz": {"HSE06": -12.4, "DD-PBE0": -13.5, "r²SCAN": -9.84, "PBEsol": -6.97}, "η_in_HSE06": 0.21}, {"nucleus": "¹⁷O", "count": 1, "place_Å": "-3.17 -2.69 0.50", "from_the_nearest_atom_with_the_most_spin_Å": 6.18, "neighbours": "3 Al at 1.86 to 2.04 Å", "spin_on_each_atom": {"HSE06": 0.659, "DD-PBE0": 0.715, "r²SCAN": 0.549, "PBEsol": 0.446}, "spin_in_its_sphere_in_HSE06": {"s": 0.01, "p": 0.551}, "isotropic_a_MHz": {"HSE06": -22.6, "DD-PBE0": -25.8, "r²SCAN": -36.0, "PBEsol": -10.9}, "core's_part_of_a_in_HSE06_MHz": 44.1, "axial_b_MHz": {"HSE06": -52.4, "DD-PBE0": -56.4, "r²SCAN": -44.0, "PBEsol": -34.7}, "principal_values_in_HSE06_MHz": [-127, 29.9, 29.6], "axis_of_b_in_HSE06": "0.64 0.31 0.71", "quadrupole_coupling_eQVzz/h_MHz": {"HSE06": -11.5, "DD-PBE0": -12.6, "r²SCAN": -9.2, "PBEsol": -6.9}, "η_in_HSE06": 0.24}, {"nucleus": "¹⁷O", "count": 1, "place_Å": "-3.77 -4.03 -1.44", "from_the_nearest_atom_with_the_most_spin_Å": 7.21, "neighbours": "4 Al at 1.88 to 2.04 Å", "spin_on_each_atom": {"HSE06": 0.181, "DD-PBE0": 0.158, "r²SCAN": 0.193, "PBEsol": 0.185}, "spin_in_its_sphere_in_HSE06": {"s": 0.004, "p": 0.159}, "isotropic_a_MHz": {"HSE06": -11.7, "DD-PBE0": -12.7, "r²SCAN": -14.9, "PBEsol": -6.49}, "core's_part_of_a_in_HSE06_MHz": 13.0, "axial_b_MHz": {"HSE06": -15.5, "DD-PBE0": -13.9, "r²SCAN": -16.1, "PBEsol": -14.8}, "principal_values_in_HSE06_MHz": [-42.7, 3.82, 3.8], "axis_of_b_in_HSE06": "0.18 0.61 0.77", "quadrupole_coupling_eQVzz/h_MHz": {"HSE06": -1.34, "DD-PBE0": -1.06, "r²SCAN": -1.45, "PBEsol": -1.25}, "η_in_HSE06": 0.88}, {"nucleus": "¹⁷O", "count": 1, "place_Å": "1.71 2.71 -3.60", "from_the_nearest_atom_with_the_most_spin_Å": 2.48, "neighbours": "4 Al at 1.87 to 2.02 Å", "spin_on_each_atom": {"HSE06": 0.145, "DD-PBE0": 0.121, "r²SCAN": 0.163, "PBEsol": 0.163}, "spin_in_its_sphere_in_HSE06": {"s": 0.003, "p": 0.128}, "isotropic_a_MHz": {"HSE06": -9.4, "DD-PBE0": -9.95, "r²SCAN": -12.3, "PBEsol": -5.33}, "core's_part_of_a_in_HSE06_MHz": 10.5, "axial_b_MHz": {"HSE06": -12.6, "DD-PBE0": -10.8, "r²SCAN": -13.8, "PBEsol": -13.0}, "principal_values_in_HSE06_MHz": [-34.6, 3.23, 3.13], "axis_of_b_in_HSE06": "-0.43 -0.46 0.78", "quadrupole_coupling_eQVzz/h_MHz": {"HSE06": -1.08, "DD-PBE0": -1.0, "r²SCAN": -1.23, "PBEsol": -1.2}, "η_in_HSE06": 0.78}, {"nucleus": "¹⁷O", "count": 1, "place_Å": "-1.04 -1.48 0.75", "from_the_nearest_atom_with_the_most_spin_Å": 4.25, "neighbours": "3 Al at 1.84 to 1.92 Å and 1 Mg at 1.96 Å", "spin_on_each_atom": {"HSE06": 0.084, "DD-PBE0": 0.074, "r²SCAN": 0.101, "PBEsol": 0.105}, "spin_in_its_sphere_in_HSE06": {"s": 0.002, "p": 0.075}, "isotropic_a_MHz": {"HSE06": -5.35, "DD-PBE0": -5.94, "r²SCAN": -7.52, "PBEsol": -3.52}, "core's_part_of_a_in_HSE06_MHz": 6.12, "axial_b_MHz": {"HSE06": -7.51, "DD-PBE0": -6.81, "r²SCAN": -8.72, "PBEsol": -8.55}, "principal_values_in_HSE06_MHz": [-20.4, 2.22, 2.12], "axis_of_b_in_HSE06": "0.80 0.60 0.07", "quadrupole_coupling_eQVzz/h_MHz": {"HSE06": 1.9, "DD-PBE0": 1.95, "r²SCAN": 1.69, "PBEsol": 1.54}, "η_in_HSE06": 0.96}, {"nucleus": "²⁷Al", "count": 1, "place_Å": "-2.25 -4.15 -0.20", "from_the_nearest_atom_with_the_most_spin_Å": 6.6, "neighbours": "6 O at 1.83 to 1.99 Å", "spin_on_each_atom": {"HSE06": -0.008, "DD-PBE0": -0.009, "r²SCAN": -0.007, "PBEsol": -0.004}, "spin_in_its_sphere_in_HSE06": {"s": -0.003, "p": -0.005, "d": -0.002}, "isotropic_a_MHz": {"HSE06": -11.6, "DD-PBE0": -12.3, "r²SCAN": -9.78, "PBEsol": -7.72}, "axial_b_MHz": {"HSE06": 0.43, "DD-PBE0": 0.48, "r²SCAN": 0.27, "PBEsol": 0.19}, "principal_values_in_HSE06_MHz": [-12.3, -11.8, -10.8], "axis_of_b_in_HSE06": "-0.32 0.84 0.44", "quadrupole_coupling_eQVzz/h_MHz": {"HSE06": -2.52, "DD-PBE0": -2.53, "r²SCAN": -2.59, "PBEsol": -2.93}, "η_in_HSE06": 0.49}, {"nucleus": "²⁷Al", "count": 1, "place_Å": "2.57 1.45 -2.37", "from_the_nearest_atom_with_the_most_spin_Å": 1.87, "neighbours": "6 O at 1.82 to 1.98 Å", "spin_on_each_atom": {"HSE06": -0.008, "DD-PBE0": -0.009, "r²SCAN": -0.007, "PBEsol": -0.004}, "spin_in_its_sphere_in_HSE06": {"s": -0.003, "p": -0.005, "d": -0.002}, "isotropic_a_MHz": {"HSE06": -11.6, "DD-PBE0": -11.9, "r²SCAN": -10.1, "PBEsol": -8.1}, "axial_b_MHz": {"HSE06": 0.49, "DD-PBE0": 0.54, "r²SCAN": 0.32, "PBEsol": 0.23}, "principal_values_in_HSE06_MHz": [-12.2, -12.0, -10.6], "axis_of_b_in_HSE06": "0.88 0.09 -0.47", "quadrupole_coupling_eQVzz/h_MHz": {"HSE06": -2.38, "DD-PBE0": -2.52, "r²SCAN": -2.16, "PBEsol": -2.34}, "η_in_HSE06": 0.17}], "agreement_between_methods": {"about": "Each is against HSE06. The overlap is 1 − Σ|s − s′|/Σ(|s| + |s′|) over all atoms, and is 1 where their spins are the same. The counts and the mean are over the shells above that have a principal value of 5 MHz or more in HSE06, and the mean is of the changes' sizes, in the principal value whose axis lies nearest to that of HSE06's largest.", "DD-PBE0": {"overlap_of_the_atoms'_spins": 0.95, "shells_with_the_same_sign_of_a": "7 of 7", "same_strongest_shell": true, "mean_change_in_the_largest_principal_value_percent": 6}, "r²SCAN": {"overlap_of_the_atoms'_spins": 0.89, "shells_with_the_same_sign_of_a": "7 of 7", "same_strongest_shell": true, "mean_change_in_the_largest_principal_value_percent": 12}, "PBEsol": {"overlap_of_the_atoms'_spins": 0.78, "shells_with_the_same_sign_of_a": "7 of 7", "same_strongest_shell": true, "mean_change_in_the_largest_principal_value_percent": 25}}, "host_crystal": {"space_group": "R-3c", "primitive_cell_Å": ["-4.7596 0.0000 0.0000", "2.3798 -4.1219 0.0000", "-2.3798 1.3740 4.3321"], "supercell_matrix": [[-2, -3, -1], [0, 2, -1], [3, 0, -1]], "nearest_image_Å": 12.7}, "run_times": ["a rough start in PBEsol or PBEsol+U, an HSE06 relaxation, and the couplings in HSE06 and then in the three other methods, in VASP (190 atoms): 3,169 s on 16 vCPUs (Intel Xeon)."]}